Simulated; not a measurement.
{"formula": "Sr4GaSn3", "space_group": "Pmm2", "property": "Mössbauer parameters", "of": {"nucleus": "119Sn"}, "method": {"name": "r²SCAN", "program": "dft", "known_error": "In our tests its isomer shifts missed 27 measured ones by 0.12 mm/s on average, and its splittings were typically a quarter off, and too large for tin(II)."}, "notes": ["The parameters are for atoms at rest. Velocities are for the γ ray of 23.87 keV. The splitting has the sign of eQVzz, for the excited level's tabulated quadrupole moment Q of −132 mb (Stone, IAEA, INDC(NDS)-0833, 2021). A site's number counts its element's sites in the structure's order.", "The isomer shift is against CaSnO₃ or SnO₂, from the density at the nucleus by a straight line that is fitted to the measured shifts of 27 sites. How well it ranks similar crystals hasn't been tested.", "Spin–orbit coupling is left out, which can move the gradients at and beside Sn. In our tests it moved some heavy elements' by next to nothing, and Bi's in Bi₂Se₃ by over half.", "Where the asymmetry is near 1, the signs and Vzz's axis say little."], "structure": {"cell": {"a": 4.531, "b": 4.996, "c": 12.02}, "sites": [["Sr", "1a", 0, 0, 0], ["Sr", "1b", 0, 0.5, 0.4898], ["Sr", "1c", 0.5, 0, 0.7189], ["Sr", "1d", 0.5, 0.5, 0.2235], ["Ga", "1a", 0, 0, 0.2833], ["Sn", "1b", 0, 0.5, 0.7807], ["Sn", "1c", 0.5, 0, 0.4268], ["Sn", "1d", 0.5, 0.5, 0.9354]], "relaxed_in": "r²SCAN", "starting_structure": "a calculated one from the Materials Project"}, "values": {"sites": {"Sn1": {"isomer_shift_mm_per_s": 1.98, "quadrupole_splitting_mm_per_s": 1.65, "Vzz_1e21_V_per_m2": -19.0, "asymmetry": 0.54, "Vzz_axis": "along b"}, "Sn2": {"isomer_shift_mm_per_s": 1.89, "quadrupole_splitting_mm_per_s": 0.82, "Vzz_1e21_V_per_m2": -8.74, "asymmetry": 0.9, "Vzz_axis": "along b"}, "Sn3": {"isomer_shift_mm_per_s": 1.98, "quadrupole_splitting_mm_per_s": 1.64, "Vzz_1e21_V_per_m2": -18.8, "asymmetry": 0.58, "Vzz_axis": "along b"}}, "mean_isomer_shift_mm_per_s": 1.95}, "ground_state": {"method": "r²SCAN", "program": "dft", "energy_above_hull_meV_per_atom": 15, "magnetic_order": "none"}, "notes_on_the_results": {"notes": ["By Löwdin's projections, Sn1's valence shell holds 1.34 s and 3.00 p electrons, of which the p orbital along the axis of Vzz holds 1.20 electrons, and the two across it 0.90 each on average; Sn2's valence shell holds 1.28 s and 3.05 p electrons, of which the p orbital along the axis of Vzz holds 1.14 electrons, and the two across it 0.95 each on average; Sn3's valence shell holds 1.34 s and 2.99 p electrons, of which the p orbital along the axis of Vzz holds 1.20 electrons, and the two across it 0.90 each on average. These counts move charge from anions to cations, so they compare only between sites with like neighbours, and to about 0.03 electron. In our tests such counts followed large changes of a gradient, but not always those of about 10%. In a few test crystals an s electron was worth about +3.6 mm/s of shift, and a p electron −0.4."]}, "run_times": {"this_property": ["r²SCAN single point with electric field gradients, 2 runs (8 atoms): 22 s (704 k-points) and 26 s (1,430 k-points) on 16 vCPUs (AMD EPYC).", "r²SCAN single point (8 atoms, 336 k-points): 29 s on 4 vCPUs (AMD EPYC).", "Together these used 15 vCPU-minutes."]}}